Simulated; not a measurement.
{"formula": "SrMg2Ag2", "space_group": "I4/mmm", "property": "Bader charges", "method": {"name": "r²SCAN, with Bader's analysis of the density", "program": "our DFT code", "known_error": "In our tests on over 100 crystals, our DFT code's and VASP's mean charges of an element differed by 0.01 e in the median, and by about 0.3 e at most, in perchlorates, where our DFT code's match a calculation with all the electrons."}, "notes": ["Sites are numbered by element in the order of the structure's list, and are given only where an element's atoms differ by 0.05 e or more.", "A Bader charge is not an oxidation state: in a salt it's usually smaller, and in an alloy it also counts how the atoms share the space.", "Our own script averages the atoms' charges, and gives any maximum of the density on a bond between two like atoms of a non-metal or metalloid to those atoms.", "Electrons between the atoms, as in an electride, count as an atom's unless the density has a maximum there.", "The remaining notes are on the crystal's structure and ground state.", "Another structure of this formula, one from OQMD in space group I4/mmm too but with its atoms arranged differently, lies 48 meV per atom below the crystal."], "structure": {"cell": {"a": 4.753, "c": 22.299}, "sites": [["Sr", "4e", 0, 0, 0.1311], ["Mg", "4c", 0, 0.5, 0], ["Mg", "4e", 0, 0, 0.3101], ["Ag", "4d", 0, 0.5, 0.25], ["Ag", "4e", 0, 0, 0.432]], "relaxed_in": "r²SCAN", "starting_structure": "a calculated one from the Alexandria database"}, "values": {"mean_charges_e": {"Sr": 1.37, "Mg": 1.23, "Ag": -1.91}, "charges_of_unlike_sites_e": {"Mg1": 1.14, "Mg2": 1.31, "Ag1": -1.53, "Ag2": -2.29}, "mean_basin_volumes_Å3": {"Sr": 22.1, "Mg": 11.0, "Ag": 40.9}}, "ground_state": {"method": "r²SCAN", "program": "our DFT code", "energy_above_hull_meV_per_atom": 56, "magnetic_order": "none"}, "run_times": {"this_property": ["Our DFT code, r²SCAN single point with Bader charges (10 atoms, 512 k-points): 31 s on 4 vCPUs (Intel Xeon)."]}}